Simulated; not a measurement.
{"formula": "CdIBr2", "space_group": "P-1", "property": "Bader charges", "method": {"name": "r²SCAN+rVV10, with Bader's analysis of the density", "program": "our DFT code", "known_error": "In our tests on over 100 crystals, our DFT code's and VASP's mean charges of an element differed by 0.01 e in the median, and by about 0.3 e at most, in perchlorates, where our DFT code's match a calculation with all the electrons."}, "notes": ["A Bader charge is not an oxidation state: in a salt it's usually smaller, and in an alloy it also counts how the atoms share the space.", "Our own script averages the atoms' charges, and gives any maximum of the density on a bond between two like atoms of a non-metal or metalloid to those atoms.", "The values leave out spin–orbit coupling."], "caution": "The crystal's structure or ground state is in some doubt; see the notes after the results.", "values": {"mean_charges_e": {"Cd": 1.08, "I": 0.01, "Br": -0.54}, "mean_basin_volumes_Å3": {"Cd": 16.9, "I": 48.0, "Br": 35.2}}, "structure": {"cell": {"a": 4.072, "b": 6.729, "c": 10.227, "alpha": 97.69, "beta": 95.62, "gamma": 90.03}, "sites": [["Cd", "2i", 0.2484, 0.2499, 0.001], ["I", "2i", 0.1089, 0.8159, 0.515], ["Br", "2i", 0.214, 0.5513, 0.8433], ["Br", "2i", 0.2899, 0.9451, 0.1545]], "relaxed_in": "r²SCAN+rVV10", "starting_structure": "a calculated one from the Alexandria database"}, "ground_state": {"method": "r²SCAN+rVV10", "program": "our DFT code", "energy_above_hull_meV_per_atom": 60, "magnetic_order": "none"}, "notes_on_the_results": {"notes": ["The basins leave out 2% of the cell, where the density is under 0.001 electrons per bohr³.", "The remaining notes are on the crystal's structure and ground state.", "At its size, the gap in r²SCAN+rVV10 is typically 20 to 40% too narrow, by our tests, and can be under half the real one."]}, "run_times": {"this_property": ["Our DFT code, r²SCAN+rVV10 single point with Bader charges (8 atoms, 144 k-points): 14 s on 16 vCPUs (Intel Xeon)."]}}